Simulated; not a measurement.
{"step": "Cu(CH3N(CH3)CH2C(CH3)O)(dmap)* → Cu(dmap)* + CH3N(CH3)CH2C(CH3)O*", "abbreviations": {"dmap": "1-dimethylamino-2-propoxide, C5H12NO"}, "face": "η₂-CuAl(001)", "about": "Part of a network of reactions for the thermal atomic layer deposition of CuAl on itself. The slab was cut from the crystal at rev-vdW-DF2's lattice (a = 12.064, b = 4.085, c = 6.914 Å), and is 11.3 Å thick, with its lowest 70% of atoms held and Al and Cu outermost. That cell is monoclinic, with β = 124.9°. In rev-vdW-DF2 it had the lowest surface energy of 43 endings of 6 low-index faces that aren't polar, each in its smallest cell, at chemical potentials midway between those of the film's equilibria with its two neighbouring solids. In rev-vdW-DF2's tests of this slab with Cl, CO and an adatom, a finer k-mesh than the energies' moved an energy of adsorption by up to 0.02 eV (1.6%), a wider cell (where the site was the same) by 0.01 eV (1.1%), and more held layers by 0.05 eV (3.6%), where the percentages are of those energies' mean size. The film is taken to be this form of the crystal, though it may grow in another, or be amorphous.", "method": "Plane-wave PAW DFT in our DFT code. rev-vdW-DF2 made the structures and vibrations, from starts that learned potentials proposed, and r²SCAN+rVV10, optB88-vdW and RPBE are single points on those structures. optB88-vdW is close kin to rev-vdW-DF2, so their agreement shows little, and RPBE has no dispersion, so it binds large fragments too weakly. A star marks what is adsorbed. Each fragment is alone in its cell on a clean face, where a film that grows is crowded and rough. Energies are electronic, with no zero-point energy unless they say so. The slab is Al72Cu66, with its lowest 96 atoms held, in a cell of 1.48 nm² by 30 Å, with a dipole correction. Its k-mesh is 2×2 shifted for structures and 3×3 shifted for energies, which are extrapolated from a Gaussian smearing of 0.2 eV. Each energy had a search for lower electronic states. rev-vdW-DF2's also tested for a magnet, and the other methods have spin only where it found one. Wavenumbers are with the slab held still, so by the reduced mass the stretch of a bond to one of its atoms is too low, by up to about half where that atom is much the lighter. Reactants and products are each at their lowest found, and apart, from runs that aren't among those timed here. Atoms count as bonded within 1.22 times the sum of their covalent radii plus 0.1 Å, and hollows of different stacking aren't told apart.", "search": "The learned potential PET-MAD began 32 scans, and refined the lowest, which it also tried at 24 other places. Another learned potential climbed from 32 copies of the lowest tops. DFT tried 3 of the lowest paths, and a lower one may exist. Moves between sites and conformers are taken to be faster than the step. One calculator jumped between all these structures, which is the likely cause of any warning on its trajectory's energy.", "known_errors": ["Against 15 barriers of small molecules on Ru, Rh, Ir and NiAl, derived from measurements (three are those of functionals that match molecular beams, one of them RPBE), the mean absolute error was 0.41 eV (46% of the mean size) in rev-vdW-DF2, 0.50 (55%) in r²SCAN+rVV10, 0.35 (39%) in optB88-vdW and 0.16 (18%) in RPBE. On average rev-vdW-DF2 put the 7 from the gas 0.56 eV (77%) too low, the 5 splittings on the surface 0.29 eV (31%) too low and the 3 recombinations 0.28 eV (22%) too high. In rev-vdW-DF2, 29 differences between them of over 0.2 eV (0.87 on average) were 58% off, and 86% had the right sign. So rev-vdW-DF2 missed our pass mark (0.2 eV and 25%, with differences under 50% off and 85% right in sign). RPBE met it. Trends between faces are barely tested. No measured case had a halogen, a precursor or a large ligand, or was on Mo or a silicide.", "In all 26 whole reactions that were checked against tabulated enthalpies (of metal halides, carbonyls and RuO₄), all four methods put the way from the gaseous precursor to the film too far uphill, by a mean 1.6 to 1.9 eV a molecule (47% to 57% of the mean size). Their spread doesn't show this error, and how it's shared among the steps is unknown.", "A random 162 steps were searched again on PET-MAD alone, about three times as hard and from another seed. In rev-vdW-DF2 its top was over 0.1 eV lower (about 14% of a typical barrier) in 24, and that much higher in 11. Only 10 of the lower ones were converged saddles that lead to the products, and those were at most 0.5 eV lower.", "As a test of the program alone, VASP made r²SCAN+rVV10 single points on the same structures for 1099 steps of smaller fragments without spin. Its barriers differed from our DFT code's by a mean 0.004 eV (0.6% of their mean size), and by at most 0.03."], "outcome": "The top is a saddle that was converged on DFT's forces, with a negative curvature along its mode. DFT relaxations from its two sides gave the structures before and after it. Those could stop at 0.05 eV/Å, so either may be a shelf and no true minimum.", "top_above_the_reactants_eV": {"rev-vdW-DF2": 0.81, "r²SCAN+rVV10": 0.88, "optB88-vdW": 0.85, "RPBE": 0.72, "range": "0.16 eV, 20% of their mean size (0.07 eV without RPBE)"}, "reaction_energy_eV": {"rev-vdW-DF2": -1.11, "r²SCAN+rVV10": -1.03, "optB88-vdW": -1.13, "RPBE": -1.5, "range": "0.47 eV, 39% of their mean size (0.10 eV without RPBE)", "signs": "agree"}, "rates": {"about": "By transition-state theory, at kT/h over the highest in free energy of the top and the two sides, with no tunnelling, diffusion or count of equivalent paths. Where two fragments meet, a constant is per site, and is to be multiplied by both coverages. The adsorbate's atoms vibrate harmonically on a rigid slab, with imaginary modes and those under 50 cm⁻¹ raised to that, which understates the entropy of what is loosely bound.", "°C": [200, 300, 400], "forward": {"rev-vdW-DF2_zero_point_change_to_the_top_eV": -0.02, "rev-vdW-DF2_prefactor_over_the_top_at_300_°C_per_s": "4.9e+12", "log10_rate_constant_per_s": {"rev-vdW-DF2": [4.2, 5.7, 6.8], "r²SCAN+rVV10": [3.5, 5.1, 6.3], "optB88-vdW": [3.9, 5.4, 6.5], "RPBE": [5.2, 6.6, 7.5], "range": [1.7, 1.5, 1.2], "range_without_RPBE": [0.7, 0.6, 0.5]}}, "backward": {"rev-vdW-DF2_zero_point_change_to_the_top_eV": -0.04, "rev-vdW-DF2_prefactor_over_the_top_at_300_°C_per_s": "2.5e+12", "log10_rate_constant_per_s": {"rev-vdW-DF2": [-7.7, -4.2, -1.7], "r²SCAN+rVV10": [-7.5, -4.0, -1.6], "optB88-vdW": [-8.3, -4.6, -2.1], "RPBE": [-10.9, -6.8, -3.9], "range": [3.4, 2.8, 2.3], "range_without_RPBE": [0.8, 0.6, 0.5]}}}, "in_rev-vdW-DF2": {"apart": {"Cu(CH3N(CH3)CH2C(CH3)O)(dmap)*": "Cu to 3 Al and 2 Cu; O to 1 Al (×2); N to 1 Al; C to 1 Al and 1 Cu", "Cu(dmap)*": "Cu to 3 Al and 2 Cu; O to 1 Al", "CH3N(CH3)CH2C(CH3)O*": "C to 1 Al; O to 1 Al; N to 1 Al"}, "along_the_path": {"before": {"eV_against_the_top_on_the_structures_mesh": -0.08, "parting_Cu1–N30_Å": 2.19, "bonded": "Cu to 2 Al and 2 Cu; O to 1 Al (×2); N to 1 Al; C to 1 Al and 1 Cu"}, "top": {"eV_against_the_top_on_the_structures_mesh": 0.0, "parting_Cu1–N30_Å": 2.76, "bonded": "Cu to 3 Al and 2 Cu; O to 1 Al (×2); N to 1 Al; C to 1 Al and 1 Cu"}, "after": {"eV_against_the_top_on_the_structures_mesh": -0.27, "parting_Cu1–N30_Å": 3.3, "bonded": "Cu to 3 Al and 3 Cu; O to 1 Al (×2); N to 1 Al (×2); C to 1 Al and 1 Cu"}}, "at_the_top": {"bonds_to_the_slab_Å": {"Cu1–Al(s)": [2.39, 2.75, 2.76], "Cu1–Cu(s)": [2.4, 2.5], "O8–Al(s)": [1.84], "N12–Al(s)": [2.29], "C25–Cu(s)": [2.11], "C25–Al(s)": [2.49], "O26–Al(s)": [1.78]}, "own_bonds_Å": {"C2–C6": 1.53, "Cu1–O8": 1.99, "C6–O8": 1.43, "C6–C9": 1.53, "C9–N12": 1.5, "N12–C13": 1.48, "N12–C17": 1.49, "C21–C25": 1.53, "C25–O26": 1.42, "C25–C27": 1.54, "C27–N30": 1.48, "N30–C31": 1.47, "N30–C35": 1.47}, "bader_charge_e": -2.05, "bader_charges_e": {"Cu1": -0.07, "C2": 0.01, "C6": 0.53, "O8": -1.31, "C9": 0.27, "N12": -1.07, "C13": 0.28, "C17": 0.27, "C21": 0.0, "C25": 0.32, "O26": -1.3, "C27": 0.31, "N30": -0.94, "C31": 0.32, "C35": 0.31}, "work_function_eV": {"clean": 4.1, "with_it": 3.2}, "d_band_centre_of_the_bonded_atoms_when_clean_eV": -3.58, "largest_move_of_a_slab_atom_Å": 0.49, "wavenumbers_cm-1": "17 60 64 79 91 95 99 105 125 140 142 152 161 175 201 213 221 226 236 251 272 280 307 319 324 333 348 352 355 377 406 451 458 479 482 516 533 543 616 781 806 842 858 890 903 923 926 971 1002 1006 1008 1019 1041 1055 1070 1076 1081 1123 1124 1142 1156 1165 1167 1208 1226 1280 1286 1296 1323 1337 1343 1352 1367 1378 1382 1396 1397 1410 1412 1417 1422 1423 1427 1428 1431 1435 1437 1441 1443 1452 1459 2737 2838 2846 2864 2881 2887 2891 2903 2929 2930 2935 2956 2963 2966 2969 2990 2996 2999 3004 3021 3021 3040 3050", "structure_Å": "Cu1 0.00 0.00 1.17; C2 3.56 -0.12 3.63; H3 3.52 0.97 3.75; H4 3.82 -0.57 4.59; H5 4.36 -0.35 2.90; C6 2.21 -0.63 3.12; H7 1.45 -0.42 3.90; O8 1.82 0.08 1.95; C9 2.31 -2.14 2.92; H10 3.12 -2.35 2.21; H11 2.60 -2.58 3.90; N12 1.10 -2.89 2.45; C13 -0.09 -2.60 3.29; H14 -0.46 -1.59 3.07; H15 -0.88 -3.31 3.02; H16 0.16 -2.70 4.36; C17 1.43 -4.33 2.64; H18 2.33 -4.59 2.06; H19 1.61 -4.53 3.71; H20 0.59 -4.94 2.28; C21 -4.87 2.86 2.59; H22 -5.77 2.67 1.97; H23 -4.71 3.95 2.66; H24 -5.08 2.47 3.60; C25 -3.65 2.13 2.03; O26 -3.93 0.73 2.04; C27 -2.45 2.54 2.91; H28 -2.16 3.56 2.60; H29 -2.82 2.63 3.97; N30 -1.24 1.70 2.94; C31 -0.09 2.53 3.32; H32 0.82 1.91 3.36; H33 0.06 3.31 2.56; H34 -0.24 3.02 4.30; C35 -1.45 0.64 3.94; H36 -2.25 -0.03 3.60; H37 -1.73 1.07 4.92; H38 -0.51 0.08 4.07; Cu(s) 0.36 -0.44 -1.27; Al(s) 0.42 -2.57 0.28; Al(s) -1.31 1.28 -0.35; Cu(s) -1.76 -1.13 -0.02; Al(s) 2.60 0.35 0.30; Cu(s) -3.16 2.78 0.08; Al(s) -3.86 0.33 0.31"}}, "notes": ["Whatever has over nine atoms other than H is in a wider cell than the rest. Each energy is taken against its own cell's clean slab."], "doubts": ["Some of these results are doubtful; see the notes after them."], "notes_on_the_results": {"doubts": ["On a rigid slab the saddle has no imaginary mode, so its lowest one is left out of the rates."]}, "run_times": ["a search for a fragment's poses with the learned potential PET-MAD (176 atoms): 1,881 s on 16 vCPUs (AMD EPYC).", "a search for a step's saddles with the learned potential PET-MAD (176 atoms): 3,482 s on 16 vCPUs (AMD EPYC).", "rev-vdW-DF2 search for a saddle and its ends in our DFT code, with the learned potential PET-MAD choosing the steps, 2 runs (176 atoms): 1,607 to 4,102 s each on 16 vCPUs (Intel Xeon).", "rev-vdW-DF2 relaxation of a slab in our DFT code (138 atoms): 83 s on 16 vCPUs (AMD EPYC).", "rev-vdW-DF2 single point on a slab in our DFT code, with a search for lower electronic states, 2 runs (138 atoms): 58 to 892 s each on 16 vCPUs (AMD EPYC, Intel Xeon).", "r²SCAN+rVV10 single point on a slab in our DFT code, with a search for lower electronic states, 2 runs (138 to 176 atoms): 311 to 1,287 s each on 16 vCPUs (AMD EPYC, Intel Xeon).", "optB88-vdW single point on a slab in our DFT code, with a search for lower electronic states, 2 runs (138 to 176 atoms): 173 to 238 s each on 16 vCPUs (AMD EPYC, Intel Xeon).", "RPBE single point on a slab in our DFT code, with a search for lower electronic states, 2 runs (138 to 176 atoms): 100 to 166 s each on 16 vCPUs (AMD EPYC, Intel Xeon).", "searches for saddles and their ends with a learned potential, and not DFT (176 atoms): 24 s on one shared H100.", "rev-vdW-DF2 single point on a slab in our DFT code, with a search for lower electronic states (176 atoms): 307 s on 32 vCPUs (AMD EPYC).", "a run of our DFT code that needed more memory, 4 runs (176 atoms): 739 to 3,518 s each on 16 vCPUs (AMD EPYC, Intel Xeon).", "rev-vdW-DF2 force constants of an adsorbate by finite differences in our DFT code, 4 runs (176 atoms): 967 to 1,200 s each on 32 vCPUs (AMD EPYC).", "rev-vdW-DF2 force constants of an adsorbate by finite differences in our DFT code, 3 runs (176 atoms): 3,269 to 3,817 s each on 16 vCPUs (Intel Xeon)."]}